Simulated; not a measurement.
{"formula": "La2CuO4", "space_group": "Cmce", "property": "dielectric response", "method": {"name": "PBEsol+U (U = 7 eV on Cu) perturbation theory, at 0 K, in its magnetic order", "program": "dft", "known_error": "In our tests of PBEsol on magnetic insulators, nearly all with a U, the electronic permittivity was typically 17% above the measured one (17 crystals, whose mean errors ran from 5 to 40%), and the static one typically 15% off, mostly too high, and at worst by about 43% (19, many measured at room temperature)."}, "notes": ["The indices and the reflectance, at normal incidence, hold well below the gap and above the vibrations, and the polarisability is by Clausius and Mossotti's relation. A single permittivity is a mean over directions, and the single index and the reflectance follow from the mean electronic permittivity. The principal indices are listed lowest first, and the birefringence is their spread.", "Tensors have x along a and y in the plane of a and b, and a Born tensor is that of the atom at its site's listed position, with a row for each direction of the field. An element's sites are numbered in the structure's order.", "The listed frequencies are harmonic, at Γ and transverse, with each degenerate set given once. Stability away from Γ wasn't calculated.", "The remaining notes are on the crystal's structure and ground state.", "A real form can lie above another if it is made at high pressure or temperature. DFT can also misrank two forms, as r²SCAN puts rutile above anatase, and hcp Co above bcc.", "r²SCAN can choose the wrong magnetic order, or give one to a crystal that really has none."], "caution": "Some of these results are doubtful; see the notes after them.", "structure": {"cell": {"a": 5.313, "b": 13.168, "c": 5.447}, "sites": [["La", "8f", 0, 0.1389, 0.4888], ["Cu", "4a", 0, 0, 0], ["O", "8e", 0.25, 0.4911, 0.25], ["O", "8f", 0, 0.1858, 0.0508]], "relaxed_in": "r²SCAN", "starting_structure": "a measured one from the Crystallography Open Database"}, "values": {"static_permittivity": null, "electronic_permittivity": 6.18, "ionic_permittivity": null, "refractive_index": 2.49, "principal_refractive_indices": [2.338, 2.515, 2.598], "birefringence": 0.259, "reflectance_below_the_gap": 0.182, "electronic_polarisability_Å3_per_formula_unit": 14.2, "static_permittivity_tensor": null, "electronic_permittivity_tensor": [[6.33, 0, 0], [0, 5.47, 0], [0, 0, 6.75]], "born_charges_e": [{"site": "La", "mean": 4.17, "tensor": [[3.71, 0, 0], [0, 4.78, -0.22], [0, -0.05, 4.03]]}, {"site": "Cu", "mean": 1.97, "tensor": [[2.02, 0, 0], [0, 1.52, 0.05], [0, -0.11, 2.37]]}, {"site": "O1", "mean": -2.43, "tensor": [[-2.34, 0, 0.25], [0, -2.35, 0], [0.24, 0, -2.6]]}, {"site": "O2", "mean": -2.73, "tensor": [[-2.38, 0, 0], [0, -3.2, 0.42], [0, 0.48, -2.62]]}], "infrared_active_frequencies_cm-1": [45, 113, 132, 144, 158, 160, 168, 214, 229, 309, 315, 339, 345, 385, 490, 643, 655], "permittivity_that_each_adds": null, "other_optical_frequencies_cm-1": [54, 62, 88, 109, 131, 135, 147, 151, 186, 190, 196, 230, 231, 262, 285, 292, 325, 359, 403, 473, 478, 667], "highest_polar_longitudinal_frequency_cm-1": 690}, "measured": ["The measured static permittivity is 23 ± 3, along b, at 4.2 K, by capacitance bridge at 10 kHz, on a single crystal (Reagor et al., Physical Review Letters, 1989). In this crystal's measurements the axes have been renamed where needed, so that a, b and c should be those of about 5.35, 13.16 and 5.40 Å. The papers and the calculated cell may name them otherwise.", "A static permittivity can change greatly with temperature where a phonon is soft.", "Measured: electronic permittivity 5.", "Measured: highest zone-centre phonon 684 cm⁻¹ (10 K, infrared reflectance with Kramers-Kronig analysis)."], "ground_state": {"method": "r²SCAN", "program": "dft", "energy_above_hull_meV_per_atom": 25, "magnetic_order": "antiferromagnetic"}, "notes_on_the_results": {"notes": ["Perturbation theory here doesn't take r²SCAN with spin, so the crystal was relaxed again in PBEsol+U, with a U of 7 eV on Cu. These results are for that crystal, and the structure that is given is the one from which it began. The new cell is 1.1% smaller, and its gap on the k-mesh is 1.37 eV.", "The static permittivity is too unsure to count as a result. It rests on a polar vibration so soft, at 45 cm⁻¹, that a small error in the forces would change it by more than a fifth. As calculated, the static permittivity would be 220 along a, 29.9 along b and 23.7 along c, with a mean of 91.2. The polar vibrations' mean frequency, weighted by what each adds and taken over inverse squares, is only roughly 50 cm⁻¹.", "The lowest optical vibration's kinetic energy is 89% O and 11% La, and the highest one's 100% O.", "With so narrow a gap the electronic permittivity can be far off.", "Whether it has a gap depends on its magnetic state, since it is a metal in at least one other that was tried.", "The structure's symmetry forbids piezoelectricity.", "The remaining notes are on the crystal's structure and ground state.", "The crystal lies 25 meV per atom above another structure of this formula, one from the Materials Project in space group I4/mmm.", "Without a U, the gap in r²SCAN of a compound with moments on an open d shell can be several times too narrow."]}, "run_times": {"this_property": ["PBEsol+U single point, 4 runs (14 atoms, spin-polarised): from 7 s (36 k-points, light settings) to 28 s (75 k-points) on 4 vCPUs, summing to 56 s.", "PBEsol+U single point (14 atoms, 200 k-points, spin-polarised): 11 s on 16 vCPUs (AMD EPYC).", "PBEsol+U search for the lowest filling of the orbitals, 2 runs (14 atoms, 3×3×3 k-mesh, spin-polarised, light settings): 6 to 7 s each on 4 vCPUs (AMD EPYC).", "PBEsol+U relaxation (14 atoms, 75 k-points, spin-polarised, 7 steps): 28 s on 16 vCPUs (AMD EPYC).", "PBEsol+U single point with band energies, 3 runs (14 atoms, 200 k-points, spin-polarised): from 10 s (bands at 21 k-points) to 30 s (bands at 88 k-points) on 16 vCPUs, summing to 60 s.", "PBEsol+U DFPT Γ-point phonons, permittivity and Born charges with their ground state (14 atoms, 96 k-points, 8×8×8 k-mesh for the field's response in a reduced basis, spin-polarised): 3.5 min on 32 vCPUs (AMD EPYC).", "Together these used 2.4 vCPU-hours."]}}